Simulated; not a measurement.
{"formula": "La2Pd3AgSn4", "space_group": "P-4m2", "property": "plasma frequency and Fermi velocity", "method": {"name": "r²SCAN", "program": "The DFT code and BoltzTraP2 26.3.1", "known_error": "In our tests on 28 metals, its plasma frequencies missed the measured ones by 13% in the median and were mostly too high, most of all in the magnets Fe and FeSn, at 1.7 and 2.6 times the measured."}, "notes": ["BoltzTraP2 interpolated the bands from 228 irreducible k-points. The sums over the Fermi surface are at 300 K, without spin–orbit coupling. The plasma frequency is Drude's, unscreened. All electrons are taken to have one mean free path λ, which isn't calculated. Correlations that make electrons heavier are left out."], "values": {"plasma_frequency_eV": 4.76, "rms_fermi_velocity_1e5_m_per_s": 6.89, "resistivity_times_mean_free_path_1e-16_ohm_m2": 15.2, "lowest_plasma_frequency_eV": 4.03, "highest_plasma_frequency_eV": 5.09, "resistivity_times_mean_free_path_along_best_axis_1e-16_ohm_m2": 13.2, "resistivity_times_mean_free_path_along_worst_axis_1e-16_ohm_m2": 21.9}, "structure": {"cell": {"a": 4.593, "c": 10.945}, "sites": [["La", "2g", 0, 0.5, 0.2465], ["Pd", "1a", 0, 0, 0], ["Pd", "2g", 0, 0.5, 0.6269], ["Ag", "1b", 0.5, 0.5, 0], ["Sn", "1c", 0.5, 0.5, 0.5], ["Sn", "1d", 0, 0, 0.5], ["Sn", "2g", 0, 0.5, 0.8661]], "relaxed_in": "r²SCAN", "starting_structure": "a calculated one from the Alexandria database"}, "ground_state": {"method": "r²SCAN", "program": "dft", "energy_above_hull_meV_per_atom": 6, "magnetic_order": "none"}, "notes_on_the_results": {"notes": ["The plasma frequency is 5.09 eV in the ab plane and 4.03 along c, with a root mean square of 4.76. On their own k-mesh, these sums have 0.42 states per eV and atom at the Fermi level.", "The resistivity times λ is 13.2 × 10⁻¹⁶ Ω m² in the ab plane and 21.9 along c, with a harmonic mean of 15.2."]}, "run_times": {"this_property": ["r²SCAN single point with band energies (10 atoms, 196 k-points, bands at 40 k-points): 25 s on 4 vCPUs (AMD EPYC).", "r²SCAN single point with band energies, 4 runs (10 atoms, 196 k-points): from 14 s (bands at 98 k-points) to 41 s (bands at 320 k-points) on 16 vCPUs (AMD EPYC), summing to 1.9 min.", "BoltzTraP2, band interpolation and Boltzmann transport, 3 runs (10 atoms, 6 bands): from 5 s (40 irreducible k-points) to 7 s (228 irreducible k-points) on 4 vCPUs (AMD EPYC), summing to 17 s.", "Together these used 33 vCPU-minutes."]}}